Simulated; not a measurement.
{"material": "amorphous SrTiO₃", "defect": "Zr in place of Ti", "method": "These results are calculated by density functional theory, in the hybrid HSE06 unless a key names another functional. The film is modelled by 6 periodic cells, with no surface, which were chosen from 8 for a low energy and a wide gap. First the learned potential PET-MAD-S 1.6 quenched them from the melt at about 60 K/ps, with springs to keep hot anions from pairing. r²SCAN then aged each by keeping whichever of over 100 local disturbances lowered it, and r²SCAN+rVV10 relaxed it to zero stress. Plain r²SCAN then relaxed its atoms once more. Each site is a random Ti atom of a cell. The film only relaxes about the defect, and isn't melted or annealed with it, so an impurity that was there during growth may be bonded otherwise. Our plane-wave PAW DFT code relaxed each charge at fixed volume and spin, first in r²SCAN (500 eV) from distorted starts and from the neighbouring charges' structures, and then in HSE06 (450 eV) from the best of those, at Γ. Spin–orbit coupling and zero-point motion are left out. Charged cells have Kumagai and Oba's correction, and vertical levels that of Gake et al., both in our own code, with the film's dielectric constants from perturbation theory in r²SCAN, at Γ in one to three of its cells.", "known_error": "In our tests, mostly on vacancies, H and main-group guests in oxides and nitrides, a site's thermodynamic level in HSE06 moved by 0.05 eV in VASP at the same structures (root mean square), by 0.2 in a cell four times as large, and by 0.2 with 60% more starts, which moved a mean of six sites by 0.1. Most hardly moved, and a few by 1 eV or more. Those starts moved HSE06's vertical levels by 0.4 eV, and formation energies in both HSE06 and r²SCAN by 0.2, apart from two sites in Si₃N₄. Where we compared them, HSE06's gaps of such cells lay from about 1.5 eV under measured ones (SiO₂ and AlN) to about 1 over (Nb₂O₅), so whether a level near an edge is in a real film's gap isn't settled.", "check_against_measurements": "In HSE06, eleven vertical levels in amorphous oxides were 0.9 eV from measured absorption, photoemission and detrapping energies (root mean square), which misses our bar of 0.6, though an absorption also has the attraction that these leave out. The error in a change was 1.2 eV, against 2.1 for predicting none. HSE06's thermodynamic levels in two silicate glasses failed against redox potentials in melts: under 80% of pairs were in order, and changes were worse than predicting none. A melt compensates each charge and these cells don't, and the errors follow the defect's charge, by about 1 eV for each unit.", "definitions": "A level is the Fermi level at which two relaxed charges are equal in energy, whatever barrier lies between them. A vertical level keeps the atoms of its first charge, and has no attraction between electron and hole. Each method's edges are its own highest filled and lowest empty levels of the same cell with nothing added. They can be tail states, and they and the film's own traps can lie on the miscoordinated atoms that a fast quench leaves. U is the level at which a charge gains an electron less that at which it loses one. It is given only at sites where every carrier is on or beside the defect, and the spin on the Zr changes in both steps with no bond between anions made or broken, so its mean needn't be the difference of the mean levels. A carrier counts as spread if under about half of it lies in a sphere of 15 atoms' volume. So small a cell can't hold a shallow, hydrogen-like state. A state with no unpaired electron is spin-restricted. Each method has its own state of each charge, which is the lowest that it found, except that one with a spread carrier has to be 0.7 eV lower to count, and one with a carrier trapped elsewhere 0.5 eV. Charges that weren't tried can be lower, as the film itself can trap further carriers. A bond is any contact within 0.45 Å of the covalent radii's sum that no third atom bridges at over 80°. Formation energies have the Fermi level at the method's own valence edge, and exchange atoms with ω-Zr and ω-Ti. They leave out what the glass itself gained, where undoing the defect shows a gain. If the Zr held all the change, its formal valence would be the charge plus 4. An atom's spin or share is that in its Voronoi cell.", "charges_tried": ["+1", "0", "−1"], "site": "1 of 6", "place_angstrom": [3.47, 1.47, 5.9], "bonds_of_the_Ti_that_was_there_in_r2scan": "O at 1.81, O at 1.85, O at 1.92, O at 1.94, O at 1.94 Å", "the_host_cells_atoms_by_number_of_bonds_in_r2scan": {"O": {"2": 1, "3": 10, "4": 48, "5": 4}, "Sr": {"5": 1, "6": 8, "7": 9, "8": 2, "9": 1}, "Ti": {"4": 3, "5": 17, "6": 1}}, "structure_before_relaxing_made_from_the_r2scan_host": {"lattice_angstrom": [[11.994, 0.197, -0.07], [0.201, 11.336, -0.005], [-0.07, -0.004, 11.372]], "positions_angstrom": {"O1": [6.09, 8.3, 1.31], "O2": [8.15, 10.13, 2.03], "O3": [11.66, 6.28, 7.57], "O4": [7.98, 3.08, 9.49], "O5": [3.28, 1.08, 1.84], "O6": [11.63, 4.36, 5.38], "O7": [2.01, 10.99, 9.02], "O8": [2.81, 3.85, 11.35], "O9": [4.29, 8.59, 3.77], "O10": [4.57, 6.21, 6.35], "O11": [7.09, 2.88, 3.78], "O12": [4.93, 10.62, 11.41], "O13": [2.31, 11.49, 6.18], "O14": [8.12, 6.04, 11.34], "O15": [1.12, 10.56, 0.79], "O16": [10.09, 4.33, 10.76], "O17": [11.24, 0.11, 7.97], "O18": [6.34, 3.1, 7.26], "O19": [0.9, 2.16, 8.48], "O20": [9.25, 8.57, 6.23], "O21": [9.56, 2.93, 4.23], "O22": [7.79, 4.93, 5.82], "O23": [4.37, 6.12, -0.12], "O24": [10.22, 0.07, 12.96], "O25": [8.97, 10.88, 7.54], "O26": [0.01, 1.77, 0.14], "O27": [7.5, 10.69, 4.61], "O28": [1.39, 10.62, 3.68], "O29": [10.06, -0.73, 5.0], "O30": [4.81, 1.34, 4.69], "O31": [5.45, 10.7, 2.8], "O32": [4.74, 3.23, 2.61], "O33": [8.25, 8.43, 8.92], "O34": [5.12, 7.76, 8.53], "O35": [9.58, 11.14, 10.25], "O36": [4.48, 2.45, 9.77], "O37": [12.39, 13.31, 2.86], "O38": [6.13, 3.93, 0.17], "O39": [0.68, 5.22, 2.01], "O40": [6.35, 1.45, 1.65], "O41": [8.4, 3.33, 1.28], "O42": [7.12, 8.16, 4.42], "O43": [5.22, 9.85, 6.03], "O44": [9.83, 8.31, 3.54], "O45": [2.27, 2.15, 4.55], "O46": [6.62, 10.97, 8.75], "O47": [-0.22, 1.33, 5.84], "O48": [4.57, 4.8, 8.81], "O49": [4.4, 1.14, 7.47], "O50": [8.0, 5.59, 8.46], "O51": [9.63, 3.23, 7.26], "O52": [2.21, 7.55, 1.83], "O53": [7.51, 9.99, 11.02], "O54": [2.61, 8.08, 7.53], "O55": [3.04, 5.38, 3.61], "O56": [10.24, 8.73, 0.45], "O57": [9.45, 5.47, 3.42], "O58": [0.33, 7.6, 9.86], "O59": [11.9, 8.99, 7.14], "O60": [0.78, 7.37, 4.32], "O61": [3.47, 3.27, 6.62], "O62": [6.75, 5.18, 2.92], "O63": [2.16, 5.92, 8.65], "Sr64": [9.96, 6.74, 9.65], "Sr65": [6.41, 1.33, 10.59], "Sr66": [4.73, 6.64, 2.34], "Sr67": [5.03, 4.28, 4.93], "Sr68": [2.3, 3.32, 2.38], "Sr69": [2.48, 8.97, 5.35], "Sr70": [6.99, 7.32, 6.85], "Sr71": [1.75, 6.1, 11.19], "Sr72": [6.67, 0.59, 6.54], "Sr73": [11.78, 9.18, 2.56], "Sr74": [-0.04, 9.91, 10.06], "Sr75": [8.47, 0.95, 3.17], "Sr76": [4.3, 10.08, 8.4], "Sr77": [3.23, 9.9, 1.84], "Sr78": [10.38, 2.11, 9.43], "Sr79": [2.38, 1.46, 10.65], "Sr80": [1.27, 4.2, 7.23], "Sr81": [10.74, 3.95, 1.96], "Sr82": [6.41, 7.42, 10.43], "Sr83": [8.27, 7.2, 2.15], "Sr84": [10.73, 6.7, 5.3], "Ti85": [4.41, 4.39, 10.7], "Ti86": [0.86, 7.32, 8.16], "Ti87": [8.32, 4.26, 11.03], "Ti88": [5.77, 9.5, 4.38], "Ti89": [11.96, 0.8, 1.38], "Ti90": [1.63, 6.36, 3.08], "Ti91": [0.91, 0.54, 7.72], "Ti92": [4.81, 1.26, 2.72], "Ti93": [6.34, 10.05, 1.13], "Ti94": [9.3, 10.22, 0.55], "Ti95": [7.97, 4.0, 7.76], "Ti96": [8.2, 10.2, 9.12], "Ti97": [0.95, 0.9, 4.45], "Ti98": [10.62, 2.98, 5.68], "Ti99": [3.86, 6.63, 7.9], "Ti100": [8.18, 4.41, 4.14], "Ti101": [8.75, 9.27, 4.61], "Ti102": [10.47, 10.13, 6.71], "Ti103": [6.5, 3.46, 2.02], "Ti104": [4.69, 3.03, 8.06], "Zr105": [3.47, 1.47, 5.9]}}, "gap_in_hse06_ev": 4.8, "gap_in_r2scan_ev": 3.48, "levels": [{"charges": "+1/0", "above_valence_edge_in_hse06_ev": 0.86, "below_conduction_edge_in_hse06_ev": 3.94, "above_valence_edge_in_r2scan_ev": 0.19, "notes_on_hse06": ["Here a carrier lies mainly on the film's atoms beyond the defect's first neighbours at charge +1, in a trap that the film has anyway or that the defect made."]}, {"charges": "0/−1", "above_valence_edge_in_hse06_ev": 4.19, "below_conduction_edge_in_hse06_ev": 0.6, "above_valence_edge_in_r2scan_ev": 3.58, "notes_on_hse06": ["Here a carrier lies mainly on the film's atoms beyond the defect's first neighbours at charge −1, in a trap that the film has anyway or that the defect made."]}], "states_in_hse06": [{"charge": "+1", "unpaired_electrons": 1, "carriers": "some trapped elsewhere in the film", "lowest_of_the_charges_tried_at_fermi_levels": "below 0.86 eV", "formation_energy_in_r2scan_ev": -0.61, "correction_included_in_hse06_ev": 0.2, "bonds_of_the_added_Zr": "O at 1.96, O at 1.99, O at 2.06, O at 2.10, O at 2.19, O at 2.24 Å", "atoms_with_most_spin": [{"atom": "O59", "spin": 0.77, "from_the_added_atom_angstrom": 5.8, "bonds": "Ti at 2.02, Ti at 2.12 Å"}, {"atom": "O3", "spin": 0.16, "from_the_added_atom_angstrom": 6.7, "bonds": "Ti at 1.79, Sr at 2.48, Sr at 2.64, Sr at 2.74 Å"}, {"atom": "O17", "spin": 0.11, "from_the_added_atom_angstrom": 5.0, "bonds": "Ti at 1.80, Ti at 1.98, Sr at 2.49, Sr at 2.92 Å"}], "other_minima": [{"uncorrected_energy_over_this_in_hse06_ev": 0.71, "unpaired_electrons": 1, "carriers": "on or beside the defect"}, {"uncorrected_energy_over_this_in_hse06_ev": 0.84, "unpaired_electrons": 1, "carriers": "on or beside the defect"}], "unpaired_electrons_tried_in_either_method": [1], "starts": {"HSE06": 4, "r²SCAN": 9}, "largest_force_ev_per_angstrom": 0.011, "relaxed_positions_of_atoms_that_moved_over_0.15_angstrom": {"O1": [6.19, 8.23, 1.14], "O11": [7.1, 3.0, 3.68], "O12": [4.9, 10.48, 11.33], "O13": [2.15, 11.35, 6.25], "O17": [11.36, -0.24, 7.9], "O19": [0.77, 2.07, 8.48], "O22": [7.93, 5.0, 5.77], "O29": [9.9, -0.68, 5.06], "O30": [4.98, 1.51, 4.48], "O32": [4.76, 3.32, 2.46], "O35": [9.73, 11.03, 10.27], "O42": [6.96, 8.32, 4.54], "O43": [4.79, 10.43, 5.79], "O45": [2.31, 1.94, 4.53], "O49": [4.63, 1.16, 7.63], "O51": [9.53, 3.1, 7.21], "O53": [7.55, 10.33, 11.07], "O59": [11.75, 8.82, 7.24], "Sr72": [6.88, 0.72, 6.64], "Sr76": [4.38, 10.08, 8.69], "Sr79": [2.27, 1.58, 10.65], "Sr82": [6.34, 7.08, 10.35], "Ti86": [0.98, 7.17, 8.25], "Ti88": [5.68, 9.73, 4.33], "Ti92": [4.86, 1.36, 2.58], "Ti102": [10.3, 10.12, 6.72], "Ti103": [6.53, 3.59, 1.94], "Zr105": [3.67, 1.08, 5.88]}}, {"charge": "0", "unpaired_electrons": 0, "lowest_of_the_charges_tried_at_fermi_levels": "above 0.86 eV and below 4.19 eV", "formation_energy_in_r2scan_ev": -0.42, "bonds_of_the_added_Zr": "O at 1.97, O at 2.00, O at 2.06, O at 2.11, O at 2.19, O at 2.21 Å", "unpaired_electrons_tried_in_either_method": [0], "starts": {"HSE06": 1, "r²SCAN": 7}, "largest_force_ev_per_angstrom": 0.024, "relaxed_positions_of_atoms_that_moved_over_0.15_angstrom": {"O11": [7.11, 2.99, 3.68], "O13": [2.14, 11.38, 6.25], "O17": [11.28, -0.04, 8.0], "O30": [4.99, 1.52, 4.49], "O32": [4.76, 3.33, 2.48], "O42": [6.92, 8.32, 4.62], "O43": [4.81, 10.44, 5.84], "O44": [9.64, 8.33, 3.61], "O45": [2.34, 1.96, 4.51], "O49": [4.63, 1.14, 7.65], "O51": [9.54, 3.07, 7.21], "O56": [10.24, 8.78, 0.6], "O59": [11.93, 8.87, 6.99], "Sr70": [7.04, 7.18, 6.88], "Sr72": [6.91, 0.68, 6.69], "Sr73": [11.61, 9.28, 2.75], "Sr76": [4.33, 10.06, 8.57], "Sr79": [2.29, 1.6, 10.64], "Ti88": [5.65, 9.7, 4.38], "Ti92": [4.86, 1.36, 2.6], "Ti101": [8.63, 9.27, 4.72], "Zr105": [3.67, 1.09, 5.89]}}, {"charge": "−1", "unpaired_electrons": 1, "carriers": "some trapped elsewhere in the film", "lowest_of_the_charges_tried_at_fermi_levels": "above 4.19 eV", "formation_energy_in_r2scan_ev": 3.15, "correction_included_in_hse06_ev": 0.04, "bonds_of_the_added_Zr": "O at 1.97, O at 1.98, O at 2.06, O at 2.12, O at 2.19, O at 2.22 Å", "atoms_with_most_spin": [{"atom": "Ti95", "spin": 0.87, "from_the_added_atom_angstrom": 5.5, "bonds": "O at 1.79, O at 1.99, O at 1.99, O at 2.14, O at 2.22 Å"}], "other_minima": [{"uncorrected_energy_over_this_in_hse06_ev": 0.15, "unpaired_electrons": 1}], "unpaired_electrons_tried_in_either_method": [1], "starts": {"HSE06": 2, "r²SCAN": 9}, "largest_force_ev_per_angstrom": 0.033, "relaxed_positions_of_atoms_that_moved_over_0.15_angstrom": {"O1": [6.21, 8.22, 1.12], "O11": [7.1, 3.04, 3.72], "O12": [4.88, 10.45, 11.34], "O13": [2.16, 11.37, 6.23], "O14": [8.28, 6.0, 11.34], "O17": [11.31, -0.02, 7.98], "O22": [7.99, 5.08, 5.74], "O24": [10.14, 0.15, 13.08], "O25": [9.06, 10.84, 7.66], "O27": [7.46, 10.79, 4.73], "O30": [5.02, 1.48, 4.49], "O33": [8.25, 8.44, 9.14], "O35": [9.75, 11.02, 10.3], "O38": [6.12, 4.08, 0.13], "O42": [6.94, 8.34, 4.59], "O43": [4.8, 10.41, 5.81], "O44": [9.7, 8.31, 3.67], "O45": [2.37, 1.94, 4.5], "O49": [4.62, 1.14, 7.66], "O51": [9.55, 2.97, 7.13], "O53": [7.55, 10.39, 11.1], "O56": [10.22, 8.78, 0.64], "O59": [11.86, 8.85, 7.07], "Sr72": [6.97, 0.75, 6.71], "Sr73": [11.66, 9.24, 2.76], "Sr75": [8.32, 1.0, 3.17], "Sr76": [4.4, 10.09, 8.71], "Sr82": [6.38, 6.98, 10.33], "Sr83": [8.37, 7.26, 2.03], "Ti88": [5.68, 9.73, 4.35], "Ti92": [4.86, 1.37, 2.6], "Ti103": [6.54, 3.61, 1.96], "Zr105": [3.7, 1.08, 5.9]}}]}